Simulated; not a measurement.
{"series": "Guests put into the same voids of amorphous Ta₅₀C₂₅N₂₅, in which only the guest changes", "guest": "Pd", "host": "amorphous Ta₅₀C₂₅N₂₅", "what": "One extra Pd atom, put in turn into each cell's roomiest void and the roomiest that lies 4.5 Å or more from that, and the lowest way that was found out of the place in which it comes to rest. That can be the site of a host atom, which it has pushed away. These are single hops, often uphill or with neighbours moving too, and not a path across the film.", "method": "Plane-wave PAW DFT in our DFT code, in neutral cells at the host's own lattice, with a Gaussian smearing of 0.1 eV and no vibrational terms. r²SCAN relaxed the atoms to about 0.025 eV/Å, and ran climbing-image elastic bands to 0.06, at the one k-point (¼, ¼, ¼) and without the program's default test that a top has only one unstable direction. Its energies are single points with a search for lower electronic states, on a shifted 2×2×2 mesh, with a smooth cutoff centred on 510 eV, and are extrapolated to no smearing. PBEsol and RPBE have the same structures, scaled to the host's volume in that functional, with no relaxation or search of their own, so a very low barrier can come out negative. They start from r²SCAN's state, or for a foreign guest from V to Ni afresh, with a moment on it.", "search": "The learned potential PET-MAD-S 1.6 let the guest fall, up to six times, to any lower state that it found within 2 Å or behind a barrier under 0.3 eV. It then pulled it in up to 16 directions until it rested in a well 2 Å or more away, and relaxed up to six of those paths. r²SCAN ran up to four of the lowest. From r²SCAN's start, another learned potential then made bands to up to 32 points around the guest, and r²SCAN ran up to three of the lowest. Where r²SCAN met a lower start, both searches proposed again from there, for up to six rounds in all. r²SCAN's lowest band from the last start that moves the guest 1.8 Å or more is given, with any that ends in a well preferred. In 2 of the voids a like guest's result pointed to a much lower path or site, so its path, or its whole structure with this guest in its place, was tried too, with more rounds from any lower start. ", "definitions": "The solution energy is the cell's with the guest, less the host's and that of an atom of the guest's element. Where the host relaxed to a lower state once the guest was taken out, that state is the reference (host_settled_by_eV). The barrier is the path's top over its start, and the top over the element is the sum of those two. Any settling of the glass along the path counts in its top and end. An element's reference is its crystal, relaxed in each functional: face-centred cubic Pd (μB an atom: 0.4 in r²SCAN, 0.2 in PBEsol, 0.4 in RPBE, though the real metal is no magnet). A rate is (kT/h) exp(−barrier/kT), with that prefactor assumed, for a guest that is already at the start. It ignores the hop back, and so is no rate of diffusion. Neighbours lie within 0.45 Å of the sum of the two covalent radii. Charges and volumes are Bader's, and are null where the program warned of unstable basins at or beside the guest, and for Be, whose charges proved erratic. Moments are Hirshfeld's, and in a host that is otherwise no magnet a small one on the cell alone may be an artefact. atoms_near lists those within 3.6 Å of the guest, by their x, y and z from it in Å. band is at the one k-point, and gives each image's distance of the guest from its start in Å, and its energy in eV. Of the other bands, an unfinished one was usually stopped as too high, so its top is no saddle, and one to no well ends under 0.05 eV below its top. band's_warnings are the program's own codes. estimated_change_at_a_relaxed_volume_eV comes from the pressures and the bulk modulus, and isn't included in any value.", "lab_check": "This missed its check. It rests on three loose measurements of Cu's activation energy, with a mark of 25% on average. The last probably includes the energy of solution, and our mean top over the element is 58% under it. We found no value that we could use for amorphous Ta–N, Ta–Si–N, Ti–Si–N, W–N or a carbide. In 32 scored cases in metallic glasses the same barrier was on average 53% off, and too low in all. So these single hops' barriers and rates shouldn't be taken for those of long-range diffusion. No solution energy was checked.", "known_errors": "Sites differ, so in nitrides and carbides a case's mean solution energy has a standard error of about 0.24 eV (34% of its typical size), and its mean barrier one of 0.23 eV (18%). In other hosts those are 0.16 eV (26%) and 0.18 eV (16%). A missed path leaves a barrier too high, and a missed site leaves a solution energy too high and usually its barrier too low. A settling of the glass that no run exposed counts as binding, and leaves a solution energy too low. The later rounds of the search lowered the first round's top by over 0.1 eV in 161 of 791 voids. In 5% of hops the motion across the top is chiefly the host's, so the barrier of the guest's own step may differ. In 15 cases, a search twice as hard from another seed moved 90 solution energies by a mean of 0.24 eV (31% of their mean size): 22 down and 14 up by over 0.1 eV, and at worst by 2.0. It moved 88 barriers by a mean of 0.29 eV (22% of their mean size): 22 down and 24 up by over 0.1 eV, and at worst by 2.5. It moved those 15 cases' mean barriers by a mean of 0.16 eV (12% of their mean size). Going from the one k-point to the mesh moved 1309 barriers of voids and vacancies by a mean of 0.05 eV (5% of their mean size), and a 3×3×3 mesh then moved 16 voids' barriers by a mean of 0.02 eV (1% of their mean size). VASP's r²SCAN, on the same structures, differed from 23 barriers by a mean of 0.005 eV (0.5% of their mean size). The test of a top's order left 13 voids' barriers unchanged, 12 of them in metallic glasses. Three more, in trial cells of nitrides, gave no comparison, as the repeat found a lower start. No larger cell was tried.", "the_host": {"cells": "3 periodic cells with no surface, chosen from four or five for a low energy and no strong Bragg peak, though so small a cell can be partly ordered or demixed. Learned potentials quenched them from the melt (NEP89, under 1 GPa, at about 800 K/ps; PET-MAD-S 1.6 at about 400 K/ps), with springs to keep hot anions from pairing. The learned PET-MAD-S 1.6 annealed each briefly and kept whichever of 370 or more local disturbances, swaps of unlike atoms among them, lowered it, and r²SCAN relaxed it to about zero stress. Such a glass can still settle further, and a deposited film can be more porous, less pure or crystalline.", "atoms_in_a_cell": {"C": 28, "N": 28, "Ta": 56}, "in_r²SCAN_without_spin": {"density_g_cm3": 13.26, "one_cell's_rough_bulk_modulus_GPa": 240, "states_at_the_Fermi_level_per_eV_and_atom": 0.29, "mean_Bader_charges_e": {"C": -1.75, "N": -1.7, "Ta": 1.73}}}, "over_the_voids": {"solution_energy_eV": {"count": 6, "mean": {"PBEsol": 0.01, "RPBE": 0.35}, "r²SCAN's_range": [-0.43], "r²SCAN's_standard_error": 0.21, "methods'_agreement_beyond_0.05_eV": {"on_each_member's_sign": {"agree": 6, "disagree": 0}, "on_each_pair's_order": {"agree": 15, "disagree": 0}}}, "barrier_eV": {"count": 6, "mean": {"r²SCAN": 1.71, "PBEsol": 1.67, "RPBE": 1.55}, "r²SCAN's_range": [2.16], "r²SCAN's_standard_error": 0.16, "methods'_agreement_beyond_0.05_eV": {"on_each_member's_sign": {"agree": 6, "disagree": 0}, "on_each_pair's_order": {"agree": 13, "disagree": 2}}}, "top_over_the_element_eV": {"count": 6, "r²SCAN's_standard_error": 0.31, "methods'_agreement_beyond_0.05_eV": {"on_each_member's_sign": {"agree": 6, "disagree": 0}, "on_each_pair's_order": {"agree": 13, "disagree": 1, "too_close_to_tell": 1}}}}, "voids": [{"cell": 1, "doubts": ["Some of these results are doubtful; see the notes after them."], "solution_energy_eV": {"r²SCAN": 0.55, "PBEsol": 0.17, "RPBE": 0.54}, "end_over_start_eV": {"PBEsol": -0.13, "RPBE": 0.1}, "log10_of_the_hop's_rate_per_s": {"100 °C": {"r²SCAN": -3.2, "PBEsol": -1.6, "RPBE": -0.9, "spread": 2.3}, "400 °C": {"r²SCAN": 4.2, "PBEsol": 5.1, "RPBE": 5.5, "spread": 1.3}}, "in_r²SCAN": {"start's_distance_from_the_void_Å": 0.3, "at_the_start": {"neighbours": {"C": {"count": 1, "shortest_Å": 2.07, "mean_Å": 2.07}, "N": {"count": 1, "shortest_Å": 2.48, "mean_Å": 2.48}, "Ta": {"count": 9, "shortest_Å": 2.67, "mean_Å": 2.94}}, "charge_e": -0.39, "volume_Å³": 16.3, "moment_μB": 0.0}, "host_atoms_displaced_over_1_Å_at_the_start": {}, "rise_in_the_cell's_pressure_on_insertion_GPa": 1.19, "estimated_change_at_a_relaxed_volume_eV": {"solution_energy": -0.03, "barrier": -0.01}, "at_the_top": {"neighbours": {"C": {"count": 1, "shortest_Å": 2.06, "mean_Å": 2.06}, "Ta": {"count": 7, "shortest_Å": 2.64, "mean_Å": 2.85}}, "charge_e": -0.49, "volume_Å³": 17.5, "moment_μB": 0.0}, "moving_most_across_the_top": "C, 2.9 Å from the guest", "at_the_end": {"neighbours": {"C": {"count": 2, "shortest_Å": 2.11, "mean_Å": 2.12}, "Ta": {"count": 6, "shortest_Å": 2.6, "mean_Å": 2.82}}, "charge_e": -0.52, "volume_Å³": 18.2, "moment_μB": 0.0}, "jump_Å": 2.96, "neighbours_left_behind": 7, "other_atoms_that_moved_over_1_Å": ["C 2.4", "Ta 1.3"], "band": [[0.0, 0.0], [0.3, 0.15], [1.4, 0.43], [1.5, 0.54], [1.6, 0.66], [1.7, 1.22], [1.7, 0.58], [1.6, 0.12], [2.5, 0.17], [2.7, 0.09], [3.0, 0.07]], "other_bands'_tops_eV": ["1.56", "0.70 (to no well)", "0.70 (to no well)", "1.62 (to no well)", "2.86 (unfinished)", "5.23 (unfinished)"], "moved_with_spin": false, "rise_in_the_cell's_pressure_from_start_to_top_GPa": 0.24}, "notes_on_the_results": {"doubts": ["The motion across the top is chiefly that of other atoms, so the barrier of the hopping atom's own step may differ."]}}, {"cell": 1, "doubts": ["Some of these results are doubtful; see the notes after them."], "solution_energy_eV": {"r²SCAN": -0.43, "PBEsol": -0.67, "RPBE": -0.36}, "barrier_eV": {"r²SCAN": 1.62, "PBEsol": 1.22, "RPBE": 1.5}, "top_over_the_element_eV": {"PBEsol": 0.55, "RPBE": 1.13}, "end_over_start_eV": {"r²SCAN": 1.57, "PBEsol": 1.15, "RPBE": 1.43}, "log10_of_the_hop's_rate_per_s": {"100 °C": {"r²SCAN": -9.1, "PBEsol": -3.6, "RPBE": -7.3, "spread": 5.5}, "400 °C": {"r²SCAN": 1.0, "PBEsol": 4.0, "RPBE": 1.9, "spread": 3.0}}, "host_settled_by_eV": {"r²SCAN": 1.11}, "in_r²SCAN": {"start's_distance_from_the_void_Å": 1.3, "at_the_start": {"neighbours": {"C": {"count": 1, "shortest_Å": 2.36, "mean_Å": 2.36}, "Ta": {"count": 9, "shortest_Å": 2.57, "mean_Å": 2.96}}, "charge_e": -0.71, "volume_Å³": 18.3, "moment_μB": 0.0}, "host_atoms_displaced_over_1_Å_at_the_start": {"C": 1, "N": 2, "Ta": 2}, "rise_in_the_cell's_pressure_on_insertion_GPa": 1.07, "estimated_change_at_a_relaxed_volume_eV": {"solution_energy": 0.01, "barrier": 0.0}, "at_the_top": {"neighbours": {"C": {"count": 1, "shortest_Å": 2.25, "mean_Å": 2.25}, "N": {"count": 1, "shortest_Å": 2.21, "mean_Å": 2.21}, "Ta": {"count": 10, "shortest_Å": 2.63, "mean_Å": 3.04}}, "charge_e": -0.25, "volume_Å³": 16.8, "moment_μB": 0.0}, "moving_most_across_the_top": "the guest", "at_the_end": {"neighbours": {"N": {"count": 2, "shortest_Å": 2.0, "mean_Å": 2.07}, "Ta": {"count": 7, "shortest_Å": 2.61, "mean_Å": 2.85}}, "charge_e": -0.32, "volume_Å³": 17.0, "moment_μB": 0.0}, "jump_Å": 2.66, "neighbours_left_behind": 7, "other_atoms_that_moved_over_1_Å": ["N 1.4", "C 1.2", "Ta 1.1"], "band": [[0.0, 0.0], [0.1, 0.37], [0.2, 0.35], [0.3, 0.29], [0.6, 0.58], [1.9, 1.67], [2.7, 1.51]], "other_bands'_tops_eV": ["3.11", "4.82", "5.34 (unfinished)"], "moved_with_spin": false, "rise_in_the_cell's_pressure_from_start_to_top_GPa": -0.8}, "notes_on_the_results": {"doubts": ["The host settled by 1.1 eV around this guest, so its cell is no longer quite the one that other guests met."]}}, {"cell": 2, "solution_energy_eV": {"r²SCAN": 0.66, "PBEsol": 0.27, "RPBE": 0.64}, "barrier_eV": {"r²SCAN": 2.16, "PBEsol": 2.41, "RPBE": 1.98}, "top_over_the_element_eV": {"r²SCAN": 2.82, "PBEsol": 2.68, "RPBE": 2.61}, "end_over_start_eV": {"r²SCAN": 0.46, "PBEsol": 0.54, "RPBE": 0.36}, "log10_of_the_hop's_rate_per_s": {"100 °C": {"r²SCAN": -16.3, "PBEsol": -19.6, "RPBE": -13.8, "spread": 5.8}, "400 °C": {"r²SCAN": -3.0, "PBEsol": -4.9, "RPBE": -1.7, "spread": 3.2}}, "in_r²SCAN": {"start's_distance_from_the_void_Å": 0.1, "at_the_start": {"neighbours": {"C": {"count": 2, "shortest_Å": 2.16, "mean_Å": 2.18}, "N": {"count": 1, "shortest_Å": 2.18, "mean_Å": 2.18}, "Ta": {"count": 9, "shortest_Å": 2.63, "mean_Å": 2.89}}, "charge_e": -0.44, "volume_Å³": 15.2, "moment_μB": 0.0}, "host_atoms_displaced_over_1_Å_at_the_start": {}, "rise_in_the_cell's_pressure_on_insertion_GPa": 1.78, "estimated_change_at_a_relaxed_volume_eV": {"solution_energy": 0.01, "barrier": -0.08}, "at_the_top": {"neighbours": {"C": {"count": 2, "shortest_Å": 2.35, "mean_Å": 2.42}, "Ta": {"count": 6, "shortest_Å": 2.46, "mean_Å": 2.88}}, "charge_e": -0.5, "volume_Å³": 18.8, "moment_μB": 0.0}, "moving_most_across_the_top": "the guest", "at_the_end": {"neighbours": {"C": {"count": 1, "shortest_Å": 2.02, "mean_Å": 2.02}, "Ta": {"count": 8, "shortest_Å": 2.52, "mean_Å": 2.71}}, "charge_e": -1.06, "volume_Å³": 17.4, "moment_μB": 0.0}, "jump_Å": 3.22, "neighbours_left_behind": 9, "other_atoms_that_moved_over_1_Å": [], "band": [[0.0, 0.0], [0.1, 0.18], [0.3, 0.84], [0.7, 0.91], [1.0, 1.05], [1.5, 1.6], [2.1, 2.24], [2.8, 1.69], [3.0, 1.32], [3.1, 0.92], [3.2, 0.55]], "other_bands'_tops_eV": ["2.24", "2.63 (unfinished)", "3.97 (unfinished)"], "moved_with_spin": false, "rise_in_the_cell's_pressure_from_start_to_top_GPa": 1.58}}, {"cell": 2, "solution_energy_eV": {"PBEsol": 0.11, "RPBE": 0.35}, "barrier_eV": {"PBEsol": 2.05}, "top_over_the_element_eV": {"PBEsol": 2.17}, "end_over_start_eV": {"PBEsol": 1.7, "RPBE": 1.51}, "log10_of_the_hop's_rate_per_s": {"100 °C": {"r²SCAN": -12.7, "PBEsol": -14.8, "RPBE": -9.8, "spread": 5.0}, "400 °C": {"r²SCAN": -1.0, "PBEsol": -2.2, "RPBE": 0.6, "spread": 2.8}}, "in_r²SCAN": {"start's_distance_from_the_void_Å": 0.2, "at_the_start": {"neighbours": {"C": {"count": 1, "shortest_Å": 2.41, "mean_Å": 2.41}, "N": {"count": 1, "shortest_Å": 2.33, "mean_Å": 2.33}, "Ta": {"count": 8, "shortest_Å": 2.57, "mean_Å": 2.83}}, "charge_e": -0.68, "volume_Å³": 16.6, "moment_μB": 0.0}, "host_atoms_displaced_over_1_Å_at_the_start": {}, "rise_in_the_cell's_pressure_on_insertion_GPa": 1.69, "estimated_change_at_a_relaxed_volume_eV": {"solution_energy": 0.01, "barrier": -0.09}, "at_the_top": {"neighbours": {"C": {"count": 1, "shortest_Å": 2.15, "mean_Å": 2.15}, "N": {"count": 1, "shortest_Å": 2.1, "mean_Å": 2.1}, "Ta": {"count": 7, "shortest_Å": 2.49, "mean_Å": 2.94}}, "charge_e": -0.5, "volume_Å³": 17.9, "moment_μB": 0.0}, "moving_most_across_the_top": "the guest", "at_the_end": {"neighbours": {"C": {"count": 2, "shortest_Å": 2.19, "mean_Å": 2.22}, "N": {"count": 1, "shortest_Å": 2.43, "mean_Å": 2.43}, "Ta": {"count": 8, "shortest_Å": 2.56, "mean_Å": 2.96}}, "charge_e": -0.29, "volume_Å³": 16.4, "moment_μB": 0.0}, "jump_Å": 2.62, "neighbours_left_behind": 6, "other_atoms_that_moved_over_1_Å": ["C 1.5", "Ta 1.3", "C 1.1"], "band": [[0.0, 0.0], [0.0, 0.2], [0.1, 1.26], [0.1, 1.41], [0.1, 1.31], [0.1, 1.13], [0.7, 1.6], [1.2, 1.88], [1.8, 1.96], [2.1, 1.9], [2.6, 1.78]], "other_bands'_tops_eV": ["3.88 (unfinished)", "3.97 (unfinished)", "4.94 (unfinished)"], "moved_with_spin": false, "rise_in_the_cell's_pressure_from_start_to_top_GPa": 1.73}}, {"cell": 3, "doubts": ["Some of these results are doubtful; see the notes after them."], "solution_energy_eV": {"r²SCAN": -0.14, "PBEsol": -0.4, "RPBE": -0.07}, "barrier_eV": {"r²SCAN": 1.37, "PBEsol": 1.3, "RPBE": 1.27}, "top_over_the_element_eV": {"r²SCAN": 1.23, "PBEsol": 0.9, "RPBE": 1.2}, "end_over_start_eV": {"r²SCAN": 1.27, "PBEsol": 1.14, "RPBE": 1.18}, "log10_of_the_hop's_rate_per_s": {"100 °C": {"r²SCAN": -5.6, "PBEsol": -4.6, "RPBE": -4.3, "spread": 1.3}, "400 °C": {"r²SCAN": 2.9, "PBEsol": 3.4, "RPBE": 3.6, "spread": 0.7}}, "host_settled_by_eV": {"r²SCAN": 0.38}, "in_r²SCAN": {"start's_distance_from_the_void_Å": 0.3, "at_the_start": {"neighbours": {"C": {"count": 2, "shortest_Å": 2.16, "mean_Å": 2.26}, "N": {"count": 1, "shortest_Å": 2.39, "mean_Å": 2.39}, "Ta": {"count": 10, "shortest_Å": 2.62, "mean_Å": 2.95}}, "charge_e": -0.41, "volume_Å³": 15.5, "moment_μB": 0.0}, "host_atoms_displaced_over_1_Å_at_the_start": {"N": 1}, "rise_in_the_cell's_pressure_on_insertion_GPa": 1.5, "estimated_change_at_a_relaxed_volume_eV": {"solution_energy": -0.03, "barrier": 0.0}, "at_the_top": {"neighbours": {"C": {"count": 2, "shortest_Å": 2.34, "mean_Å": 2.45}, "N": {"count": 1, "shortest_Å": 2.48, "mean_Å": 2.48}, "Ta": {"count": 7, "shortest_Å": 2.58, "mean_Å": 2.94}}, "charge_e": -0.36, "volume_Å³": 18.3, "moment_μB": 0.0}, "moving_most_across_the_top": "the guest", "at_the_end": {"neighbours": {"C": {"count": 1, "shortest_Å": 2.11, "mean_Å": 2.11}, "N": {"count": 2, "shortest_Å": 2.26, "mean_Å": 2.34}, "Ta": {"count": 8, "shortest_Å": 2.65, "mean_Å": 3.01}}, "charge_e": -0.26, "volume_Å³": 18.2, "moment_μB": 0.0}, "jump_Å": 2.42, "neighbours_left_behind": 9, "other_atoms_that_moved_over_1_Å": ["C 1.3", "Ta 1.1", "N 1.0"], "band": [[0.0, 0.0], [0.1, 0.4], [0.4, 0.6], [0.6, 0.85], [0.7, 1.09], [0.7, 1.03], [0.8, 0.79], [1.8, 1.49], [2.4, 1.36]], "other_bands'_tops_eV": ["2.39", "2.32 (unfinished)", "2.69 (unfinished)", "2.72 (unfinished)", "1.70 (unfinished)", "1.85 (unfinished)"], "moved_with_spin": false, "rise_in_the_cell's_pressure_from_start_to_top_GPa": -0.01}, "notes_on_the_results": {"doubts": ["The host settled by 0.4 eV around this guest, so its cell is no longer quite the one that other guests met."]}}, {"cell": 3, "doubts": ["Some of these results are doubtful; see the notes after them."], "solution_energy_eV": {"PBEsol": 0.6, "RPBE": 1.01}, "barrier_eV": {"PBEsol": 1.95, "RPBE": 1.83}, "top_over_the_element_eV": {"PBEsol": 2.55, "RPBE": 2.84}, "end_over_start_eV": {"PBEsol": -0.25, "RPBE": -0.41}, "log10_of_the_hop's_rate_per_s": {"100 °C": {"r²SCAN": -14.6, "PBEsol": -13.5, "RPBE": -11.8, "spread": 2.8}, "400 °C": {"r²SCAN": -2.1, "PBEsol": -1.5, "RPBE": -0.6, "spread": 1.5}}, "host_settled_by_eV": {"r²SCAN": 0.38}, "in_r²SCAN": {"start's_distance_from_the_void_Å": 0.1, "at_the_start": {"neighbours": {"C": {"count": 1, "shortest_Å": 2.21, "mean_Å": 2.21}, "N": {"count": 2, "shortest_Å": 2.15, "mean_Å": 2.33}, "Ta": {"count": 8, "shortest_Å": 2.54, "mean_Å": 2.84}}, "charge_e": -0.23, "volume_Å³": 14.5, "moment_μB": 0.0}, "host_atoms_displaced_over_1_Å_at_the_start": {"N": 1}, "rise_in_the_cell's_pressure_on_insertion_GPa": 1.32, "estimated_change_at_a_relaxed_volume_eV": {"solution_energy": -0.03, "barrier": 0.0}, "at_the_top": {"neighbours": {"C": {"count": 1, "shortest_Å": 2.07, "mean_Å": 2.07}, "N": {"count": 2, "shortest_Å": 2.14, "mean_Å": 2.2}, "Ta": {"count": 8, "shortest_Å": 2.57, "mean_Å": 3.0}}, "charge_e": -0.03, "volume_Å³": 15.5, "moment_μB": 0.0}, "moving_most_across_the_top": "Ta, 2.6 Å from the guest", "at_the_end": {"neighbours": {"C": {"count": 1, "shortest_Å": 1.96, "mean_Å": 1.96}, "N": {"count": 2, "shortest_Å": 2.07, "mean_Å": 2.14}, "Ta": {"count": 10, "shortest_Å": 2.7, "mean_Å": 3.21}}, "charge_e": -0.05, "volume_Å³": 17.7, "moment_μB": 0.0}, "jump_Å": 2.32, "neighbours_left_behind": 6, "other_atoms_that_moved_over_1_Å": ["Ta 3.0"], "band": [[0.0, 0.0], [0.1, 0.15], [0.5, 0.5], [0.9, 0.85], [1.3, 1.63], [1.5, 2.1], [1.8, 1.59], [2.1, 0.96], [2.2, 0.66], [2.2, 0.31], [2.3, -0.18]], "other_bands'_tops_eV": ["2.16", "2.16", "2.27", "2.43 (unfinished)", "2.71 (unfinished)", "2.74 (unfinished)"], "moved_with_spin": false, "rise_in_the_cell's_pressure_from_start_to_top_GPa": 0.05}, "notes_on_the_results": {"doubts": ["The host settled by 0.4 eV around this guest, so its cell is no longer quite the one that other guests met."]}}], "run_times": ["a search for paths on the learned potential PET-MAD-S 1.6 (113 atoms): 2,934 s on 16 vCPUs (AMD EPYC).", "r²SCAN relaxations and elastic bands in our DFT code, for a guest in a void, 22 runs (113 atoms): 34 to 160 s each on one H100.", "searches for saddles and their ends with a learned potential, and not DFT, 9 runs (113 atoms): 55 to 187 s each on one shared H100.", "searches for lower electronic states, and single points in r²SCAN, PBEsol and RPBE, in our DFT code, 10 runs (112 to 113 atoms): 42 to 142 s each on one H100.", "a search for paths on the learned potential PET-MAD-S 1.6, 4 runs (113 atoms): 2,214 to 2,998 s each on 4 vCPUs (AMD EPYC).", "r²SCAN relaxation of an element's crystal in our DFT code (1 atoms): 9 s on 8 vCPUs (AMD EPYC).", "PBEsol relaxation of an element's crystal in our DFT code (1 atoms): 9 s on 8 vCPUs (AMD EPYC).", "RPBE relaxation of an element's crystal in our DFT code (1 atoms): 8 s on 8 vCPUs (AMD EPYC).", "searches for lower electronic states, and single points in r²SCAN, PBEsol and RPBE, in our DFT code, 2 runs (112 atoms): 37 to 47 s each on one H200."]}